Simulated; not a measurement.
{"formula": "AuSb2S2", "space_group": "P2_1/m", "property": "electric field gradients and quadrupole couplings", "method": {"name": "r²SCAN+rVV10", "program": "dft", "known_error": "These runs use's own PAW data, which differ from the ground state's."}, "notes": ["The gradients are for atoms at rest. Vzz is the tensor's principal value of largest size. A coupling is the size of eQVzz/h, for the isotope's tabulated quadrupole moment Q (Stone, IAEA, INDC(NDS)-0833, 2021). A site's number counts its element's sites in the structure's order.", "Spin–orbit coupling is left out, which can move the gradients at and beside Au and Sb. In our tests it moved some heavy elements' by next to nothing, and Bi's in Bi₂Se₃ by over half."], "structure": {"cell": {"a": 5.853, "b": 3.929, "c": 11.334, "beta": 88.09}, "sites": [["Au", "2e", 0.0506, 0.25, 0.0742], ["Sb", "2e", 0.6516, 0.25, 0.3732], ["Sb", "2e", 0.892, 0.25, 0.7755], ["S", "2e", 0.2615, 0.25, 0.4603], ["S", "2e", 0.472, 0.25, 0.7822]], "relaxed_in": "r²SCAN+rVV10", "starting_structure": "a calculated one from the Alexandria database"}, "values": {"sites": {"Au": {"Vzz_1e21_V_per_m2": 29.6, "asymmetry": 0.1, "Vzz_axis": "at 87° to its shortest bond (to Sb)", "isotope": "197Au", "quadrupole_coupling_size_MHz": 392, "highest_NQR_line_MHz": 196}, "Sb1": {"Vzz_1e21_V_per_m2": -22.6, "asymmetry": 0.1, "isotope": "121Sb", "quadrupole_coupling_size_MHz": 297, "highest_NQR_line_MHz": 88.9}, "Sb2": {"Vzz_1e21_V_per_m2": 27.2, "asymmetry": 0.79, "isotope": "121Sb", "quadrupole_coupling_size_MHz": 357, "highest_NQR_line_MHz": 97.8}, "S1": {"Vzz_1e21_V_per_m2": 8.27, "asymmetry": 0.09, "isotope": "33S", "quadrupole_coupling_size_MHz": 13.9, "highest_NQR_line_MHz": 6.95}, "S2": {"Vzz_1e21_V_per_m2": 8.74, "asymmetry": 0.5, "isotope": "33S", "quadrupole_coupling_size_MHz": 14.7, "highest_NQR_line_MHz": 7.64}}}, "ground_state": {"method": "r²SCAN+rVV10", "program": "dft", "energy_above_hull_meV_per_atom": 112, "magnetic_order": "none"}, "notes_on_the_results": {"notes": ["By Löwdin's projections in the DFT code, Au's d orbitals hold 9.67 electrons, and dxy + dx²−y² − (dxz + dyz)/2 − dz² is −0.19, with z along the axis of Vzz. These counts move charge from anions to cations, so they compare only between sites with like neighbours, and to about 0.03 electron. A positive imbalance makes Vzz more positive, but uneven p orbitals, which aren't counted, often outweigh it.", "The gradient at Au is less sure than the known error says. Those of linear gold(I) were 11 to 38% too small, and those of square-planar gold(III) up to 1.9 mm/s off, most of all where the measured one is near zero.", "At Sb1, Sb2, S1 and S2, a coarser mesh of k-points may change the gradient by up to a quarter, or by 0.04 × 10²¹ V/m² where it is small."]}, "run_times": {"this_property": ["r²SCAN+rVV10 single point with electric field gradients (10 atoms, 1,500 k-points): 46 s on 16 vCPUs (Intel Xeon).", "r²SCAN+rVV10 single point with electric field gradients on a coarser k-mesh as a check (10 atoms, 704 k-points): 75 s on 4 vCPUs (Intel Xeon).", "r²SCAN+rVV10 single point (10 atoms, 324 k-points): 20 s on 16 vCPUs (AMD EPYC).", "Together these used 23 vCPU-minutes."]}}